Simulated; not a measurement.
{"formula": "MgTa2Ru3", "space_group": "P4/mmm", "property": "electric field gradients and quadrupole couplings", "method": {"name": "r²SCAN", "program": "dft", "known_error": "In our tests on 74 crystals, 83 quadrupole couplings of various elements lay typically 10% from the measured ones, and within 25% four times in five, though small ones can be far off."}, "notes": ["The gradients are for atoms at rest. Vzz is the tensor's principal value of largest size. A coupling is the size of eQVzz/h, for the isotope's tabulated quadrupole moment Q (Stone, IAEA, INDC(NDS)-0833, 2021). A site's number counts its element's sites in the structure's order.", "Spin–orbit coupling is left out, which can move the gradients at and beside Ta. In our tests it moved some heavy elements' by next to nothing, and Bi's in Bi₂Se₃ by over half."], "caution": "Some of these results are doubtful; see the notes after them.", "values": {"sites": {"Mg": {"Vzz_1e21_V_per_m2": -0.2, "asymmetry": 0.0, "Vzz_axis": "along c (towards a neighbouring Ta)", "isotope": "25Mg", "quadrupole_coupling_size_MHz": 0.966, "highest_NQR_line_MHz": 0.29}, "Ta": {"Vzz_1e21_V_per_m2": 8.26, "asymmetry": 0.0, "isotope": "181Ta", "quadrupole_coupling_size_MHz": 633, "highest_NQR_line_MHz": 136}, "Ru1": {"Vzz_1e21_V_per_m2": -4.26, "asymmetry": 0.0, "isotope": "101Ru", "quadrupole_coupling_size_MHz": 47.4, "highest_NQR_line_MHz": 14.2}, "Ru2": {"Vzz_1e21_V_per_m2": -1.88, "asymmetry": 0.0, "isotope": "101Ru", "quadrupole_coupling_size_MHz": 20.9, "highest_NQR_line_MHz": 6.27}}}, "structure": {"cell": {"a": 3.15, "c": 9.433}, "sites": [["Mg", "1a", 0, 0, 0], ["Ta", "2g", 0, 0, 0.3254], ["Ru", "1d", 0.5, 0.5, 0.5], ["Ru", "2h", 0.5, 0.5, 0.1794]], "relaxed_in": "r²SCAN", "starting_structure": "a calculated one from the Alexandria database"}, "ground_state": {"method": "r²SCAN", "program": "dft", "energy_above_hull_meV_per_atom": 0, "magnetic_order": "none"}, "notes_on_the_results": {"notes": ["At Ta, Ru1 and Ru2, a coarser mesh of k-points may change the gradient by up to a quarter, or by 0.04 × 10²¹ V/m² where it is small."]}, "run_times": {"this_property": ["r²SCAN single point with electric field gradients (6 atoms, 3,888 k-points): 9 s on 16 vCPUs (AMD EPYC).", "r²SCAN single point with electric field gradients (6 atoms, 1,960 k-points): 19 s on 4 vCPUs (AMD EPYC).", "Together these used 3.7 vCPU-minutes."]}}